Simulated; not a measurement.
{"formula": "ReSi", "space_group": "P2_13", "property": "relaxed structure and ground state", "method": {"name": "r²SCAN", "program": "ABINIT 10.8.3", "in_general": "The crystal is relaxed with density functional theory in ABINIT, a plane-wave PAW code, using r²SCAN, a meta-GGA functional, with spin. DFT starts from a learned potential's guess (PET-MAD or PET-OMat) where that lies near the starting structure, and from the starting structure too where the guess goes far. A few collinear magnetic orders are tried wherever a moment survives, and the relaxation keeps the starting symmetry unless such an order lowers it. All this is at 0 K, for perfectly ordered crystals, without zero-point energy, spin–orbit coupling, a Hubbard U or long-range dispersion forces. ABINIT's PAW files are the JTH set, which was made with PBE."}, "structure": {"cell": {"a": 4.766}, "sites": [["Re", "4a", 0.1157, 0.1157, 0.1157], ["Si", "4a", 0.4054, 0.4054, 0.4054]], "relaxed_in": "r²SCAN", "starting_structure": "a measured one from the Crystallography Open Database", "before_relaxation": {"space_group": "P2_13", "cell": {"a": 4.775}, "sites": [["Re", "4a", 0.11, 0.11, 0.11], ["Si", "4a", 0.41, 0.41, 0.41]]}}, "values": {"volume_Å3_per_atom": 13.54, "density_g_per_cm3": 13.14, "formation_energy_eV_per_atom": -0.289, "band_gap_eV": 0.0, "magnetic_order": "none"}, "measured": ["Measured at an unlisted temperature: a = 4.775 Å (McNees and Searcy, Journal of the American Chemical Society 77, 5290, 1955; COD 4124670). The relaxed volume is 0.6% smaller. In the measured cell, the relaxed fractional coordinates put every atom within 0.05 Å of its measured place."], "notes_on_the_results": {"notes": ["Relaxed ReSi: space group P2_13, 8 atoms in the primitive cell, 13.54 Å³ per atom, 13.14 g/cm³", "Neighbours: Re has 7 Si (1 at 2.39, 3 at 2.50 and 3 at 2.68 Å) and 6 Re at 2.92 Å. Si has 7 Re (1 at 2.39, 3 at 2.50 and 3 at 2.68 Å). The shortest Si–Si distance is 2.95 Å.", "Formation energy: −0.289 eV per atom, from hcp Re (space group P6_3/mmc) and Si (space group Fd-3m).", "Magnetism: no moments. No lower state came from starting with parallel spins.", "Band gap (r²SCAN): none, so it is a metal. The density of states at the Fermi level, averaged over about 0.1 eV, is 0.62 per eV per atom."]}, "run_times": {"this_calculation": ["ABINIT, r²SCAN single point, 4 runs (8 atoms): from 35 s (250 k-points, light settings) to 3.8 min (250 k-points, spin-polarised, light settings) on 16 vCPUs, summing to 6.5 min.", "The learned potential PET-OMat, finite-difference Hessian to precondition DFT's relaxation (8 atoms): 8 s on 4 vCPUs (Intel Xeon).", "ABINIT, r²SCAN relaxation (8 atoms, 250 k-points, 2 steps): 84 s on 16 vCPUs (Intel Xeon).", "ABINIT, r²SCAN single point with band energies (8 atoms, 432 k-points, bands at 69 k-points): 85 s on 16 vCPUs (Intel Xeon).", "Together these used 2.5 vCPU-hours."]}}